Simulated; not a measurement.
{"title": "Later ligand exchange, on amorphous Ta₂O₅ with 4.7 OH per nm²: first AlMe₂Cl monomer binds at O–H and loses Me as CH₄; and in this step the grafted group loses Me as CH₄ to another O–H", "sort": "later ligand exchange", "process": "Steps of this sort occur in a precursor's half-cycle of atomic layer deposition. These molecules and this surface are one of many combinations that were calculated for comparison, and need not be a working process.", "equation": "O–H* + O–AlMeCl* → (O)₂AlCl* + CH₄", "notation": "A star marks what is bound to the surface. The atoms before a grafted atom count the surface's hydrogens that its ligands have taken, and it may be bonded to more. Me is methyl.", "surface": "amorphous Ta₂O₅ with 4.7 OH per nm², carrying the product of O–H* + AlMe₂Cl → O–AlMeCl* + CH₄. Its Al atom is bonded to one O and two OH of the face's own", "molecules": ["AlMe₂Cl, chlorodimethylaluminium (DMAC)", "CH₄, methane"], "series": [{"series": "on several surfaces: first AlMe₂Cl monomer binds at X–H and loses Me as CH₄; and in this step the grafted group loses Me as CH₄ to another X–H", "what_changes": "the surface", "here": "amorphous Ta₂O₅ with 4.7 OH per nm²"}, {"series": "on amorphous Ta₂O₅ with 4.7 OH per nm²: first a precursor of Al binds at O–H and loses Me as CH₄; and in this step the grafted group loses Me as CH₄ to another O–H", "what_changes": "the rest of the precursor", "here": "AlMe₂Cl monomer"}, {"series": "on amorphous Ta₂O₅ with 4.7 OH per nm²: AlMe₂Cl monomer loses one Me after another, the first as it arrives from the gas", "what_changes": "the number of ligands already lost", "here": 1}], "method": {"slab": "The slab was cut from a glass that the learned potential PET-MAD-S 1.6 quenched from the melt, and that r²SCAN+rVV10 relaxed to zero stress. Its lower part is held, and carries three split water molecules. That potential placed the water, and annealed the slab, and r²SCAN+rVV10 then chose among several forms. This is one patch of 1.3 nm² of one glass, whose sites differ from each other and from other patches'. For this record DFT relaxed all but the 49 held atoms of the slab's 107 (AlTa₂₄CH₁₄O₆₆Cl), in a periodic cell of 11.13 by 11.42 Å at 92° (1.27 nm²) that is 27.5 Å high.", "dft": "Plane-wave PAW DFT in our DFT code, with a cutoff of 540 eV (around which the plane waves fade out), the Γ point alone, Gaussian smearing of 0.01 eV and a dipole correction. Each gas is one molecule in a box, at the same cutoff. Structures were converged on r²SCAN+rVV10's own forces, to 0.03 eV/Å unless a doubt says otherwise, by our optimiser, in which a learned potential only chooses the next point. Each energy is then a single point with a search for lower electronic states, magnetic ones included. The values in HSE06-D3(BJ), rev-vdW-DF2, RPBE and ωB97M-V are such single points on r²SCAN+rVV10's structures, and not those methods' own minima or saddles. RPBE has no dispersion term, so can put a state that dispersion binds, as it does a large adsorbed molecule, far too high.", "search": "Paths were searched with the potential PET-MAD (PET-MAD-S 1.6, learned from r²SCAN without spin), with D3(BJ) added. From 6 choices of reacting atoms it relaxed 196 poses with the bonds half made, tried to climb from 31 of them to saddles, and drove the bonds from 20 other starts, and found 43 paths, repeats included. The choices were of these sorts: at an OH bonded to one Al and one Ta, with that group's own hydrogen; at an OH bonded to two Ta, with that group's own hydrogen; at an OH bonded to one Al and one Ta, with the proton of a neighbour, an OH bonded to two Ta; at an O atom bonded to two Ta, with the proton of a neighbour, an OH bonded to two Ta. A second learned potential made 147 further searches for saddles. 7 of the lowest paths were then tried in DFT. The record gives one that runs downhill from the gas if there is one, and otherwise the lowest, preferring those without side reactions. Each saddle has a negative curvature in DFT, and was followed down on both sides. A lower path, or another reaction altogether, may exist.", "zero_point_terms": "They are harmonic, from the vibrations of 15 atoms at and around the reacting bonds, with all the others held. Each is for r²SCAN+rVV10's own states, and needn't suit a method whose value is between others.", "warnings": "The optimiser's points go through the program's interface for dynamics, which can warn of a trajectory's energy whenever the search jumps to an unrelated structure. A real change of electronic state at a given structure shows against its single point, and is then listed as a doubt."}, "known_errors": ["This sort of step missed our check against measurements. Against 4 measured apparent activation energies, of silanes with silica's OH and of water with Al–CH₃, with zero-point terms added, r²SCAN+rVV10 was off by 0.27 eV on average (31% of their mean size), and too low in 2. On the same structures the error was 0.26 eV (30%) in HSE06-D3(BJ), 0.28 eV (33%) in rev-vdW-DF2, 0.48 eV (56%) in RPBE. Of 5 differences over 0.3 eV between those cases, r²SCAN+rVV10 had the right sign in 3, and was off by 0.45 eV (55%) on average. One reference was measured in supercritical CO₂, and one is our slope through two measured rates. No barrier of a metal precursor, or on a nitride, was checked. As a rough test of energies, one molecule's ligand exchanges in r²SCAN+rVV10 released this share of a whole cycle's measured heat, which includes the film's condensation: 72% for Al₂O₃.", "In 97 random steps of this kind, searched with one potential, a second search with twice the tries found a path more than 0.1 eV lower, or one with no barrier, in 16, where barriers averaged 0.9 eV. Three slower ones hadn't ended, and neither search can find a mechanism that wasn't among its routes.", "On our structures, mostly of non-metals, VASP's single points repeated 133 of r²SCAN+rVV10's barriers to 0.008 eV on average (1% of their mean size), and 159 reaction energies to 0.012 eV (1%). A finer k-mesh moved such values by under 0.01 eV on average (under 1%), and by 0.17 eV at most.", "Energies are electronic ones, extrapolated to no smearing, with no zero-point, thermal or entropy terms and no spin–orbit coupling. They hold for this slab and coverage, and the slab's size wasn't varied for this case."], "reacting_bonds": {"site_and_mechanism": "at an OH bonded to one Al and one Ta, with the proton of a neighbour, an OH bonded to two Ta", "bonds_to_form": ["H96–C103"], "bonds_to_break": ["O79–H96", "Al102–C103"], "pairs_that_the_search_drew_together": ["H95–O79"], "bonds_free_to_break_or_stay": ["O94–H95"]}, "outcome": "One saddle was found on the path.", "values": [{"quantity": "barrier", "definition": "The energy of the saddle less that of the surface before the step. The path itself starts 0.11 eV above the latter, and no barrier between those two was calculated.", "eV": {"r²SCAN+rVV10": 0.74, "HSE06-D3(BJ)": 0.8, "rev-vdW-DF2": 0.75, "RPBE": 0.96, "ωB97M-V": 0.93}, "agreement": "The slab's 4 methods with dispersion span 0.19 eV, or 26% of r²SCAN+rVV10's value.", "zero_point_term_to_add_eV": {"r²SCAN+rVV10": -0.09}}, {"quantity": "reverse barrier", "definition": "The energy of the saddle less that of the path's end.", "eV": {"r²SCAN+rVV10": 1.19, "HSE06-D3(BJ)": 1.24, "rev-vdW-DF2": 1.22, "RPBE": 1.49, "ωB97M-V": 1.32}, "agreement": "The slab's 4 methods with dispersion span 0.13 eV, or 11% of r²SCAN+rVV10's value.", "zero_point_term_to_add_eV": {"r²SCAN+rVV10": -0.1}}, {"quantity": "reaction energy", "definition": "The energy of the products apart less that of the surface before the step. It's negative where the step releases energy. The surface after was relaxed from this path's end, and may not be in its lowest form.", "eV": {"r²SCAN+rVV10": -0.24, "HSE06-D3(BJ)": -0.2, "rev-vdW-DF2": -0.3, "RPBE": -0.63, "ωB97M-V": -0.18}, "agreement": "The slab's 4 methods with dispersion agree on the sign, and span 0.12 eV, or 50% of r²SCAN+rVV10's value. RPBE, without dispersion, has the same sign as r²SCAN+rVV10.", "zero_point_term_to_add_eV": {"r²SCAN+rVV10": -0.03}}, {"quantity": "reaction energy to the lowest product found", "definition": "The same equation's energy, to the lowest product of a separate search over sites and conformers, which a learned potential proposed and DFT relaxed. No path to that product was calculated. This case's series take this value. Its route or site, before it relaxed: at an OH bonded to one Al and one Ta, with that group's own hydrogen. In it O94 is bonded to Al102 and Ta77; Al102 is bonded to O94, O84, O100 and Cl107.", "eV": {"r²SCAN+rVV10": -0.49, "HSE06-D3(BJ)": -0.42, "rev-vdW-DF2": -0.55, "RPBE": -0.89, "ωB97M-V": -0.46}, "agreement": "The slab's 4 methods with dispersion agree on the sign, and span 0.13 eV, or 27% of r²SCAN+rVV10's value. RPBE, without dispersion, has the same sign as r²SCAN+rVV10."}, {"quantity": "reaction energy before anything leaves", "definition": "The energy of the path's end less that of the surface before the step.", "eV": {"r²SCAN+rVV10": -0.45, "HSE06-D3(BJ)": -0.44, "rev-vdW-DF2": -0.47, "RPBE": -0.54, "ωB97M-V": -0.39}, "agreement": "The slab's 4 methods with dispersion agree on the sign, and span 0.08 eV, or 18% of r²SCAN+rVV10's value. RPBE, without dispersion, has the same sign as r²SCAN+rVV10.", "zero_point_term_to_add_eV": {"r²SCAN+rVV10": 0.01}}, {"quantity": "desorption energy of what leaves", "definition": "The energy of the products apart less that of the path's end. It includes the surface's relaxation afterwards, and no barrier to it was searched for.", "eV": {"r²SCAN+rVV10": 0.21, "HSE06-D3(BJ)": 0.24, "rev-vdW-DF2": 0.17, "RPBE": -0.1, "ωB97M-V": 0.21}, "agreement": "The slab's 4 methods with dispersion agree on the sign, and span 0.07 eV, or 33% of r²SCAN+rVV10's value. RPBE, without dispersion, has the opposite sign to r²SCAN+rVV10.", "zero_point_term_to_add_eV": {"r²SCAN+rVV10": -0.04}}], "rate_constants": {"about": "log₁₀ of rates in s⁻¹ over one saddle at one site, by harmonic transition-state theory. Each takes its method's energies, and r²SCAN+rVV10's quantum vibrations of the atoms that the zero-point terms cover, with those under 50 cm⁻¹ raised to that. The spread is that of the methods with dispersion. It isn't the whole error, since tunnelling, other paths, anharmonic motion and the other atoms' entropy are left out. None is given where a barrier is too low for the theory, or from a molecule that the method binds by under 3kT. They haven't been checked against measurements, and aren't rates of growth or etching.", "tables": [{"of": "From the surface before the step over the saddle.", "rates": [{"celsius": 100, "log10_per_second": {"r²SCAN+rVV10": 3.3, "HSE06-D3(BJ)": 2.5, "rev-vdW-DF2": 3.1, "RPBE": 0.3, "ωB97M-V": 0.7}, "spread_in_decades": 2.6}, {"celsius": 200, "log10_per_second": {"r²SCAN+rVV10": 5.1, "HSE06-D3(BJ)": 4.5, "rev-vdW-DF2": 4.9, "RPBE": 2.8, "ωB97M-V": 3.1}, "spread_in_decades": 2.0}, {"celsius": 300, "log10_per_second": {"r²SCAN+rVV10": 6.3, "HSE06-D3(BJ)": 5.8, "rev-vdW-DF2": 6.1, "RPBE": 4.4, "ωB97M-V": 4.6}, "spread_in_decades": 1.7}, {"celsius": 400, "log10_per_second": {"r²SCAN+rVV10": 7.1, "HSE06-D3(BJ)": 6.7, "rev-vdW-DF2": 7.0, "RPBE": 5.5, "ωB97M-V": 5.7}, "spread_in_decades": 1.4}]}, {"of": "Backwards from the path's end over the saddle. The molecule can desorb instead, so this doesn't rank gases by how readily they react.", "rates": [{"celsius": 100, "log10_per_second": {"r²SCAN+rVV10": -4.1, "HSE06-D3(BJ)": -4.7, "rev-vdW-DF2": -4.5, "RPBE": null, "ωB97M-V": -5.8}, "spread_in_decades": 1.7}, {"celsius": 200, "log10_per_second": {"r²SCAN+rVV10": -1.1, "HSE06-D3(BJ)": -1.5, "rev-vdW-DF2": -1.4, "RPBE": null, "ωB97M-V": -2.5}, "spread_in_decades": 1.4}, {"celsius": 300, "log10_per_second": {"r²SCAN+rVV10": 0.9, "HSE06-D3(BJ)": 0.5, "rev-vdW-DF2": null, "RPBE": null, "ωB97M-V": -0.3}}, {"celsius": 400, "log10_per_second": {"r²SCAN+rVV10": null, "HSE06-D3(BJ)": 1.9, "rev-vdW-DF2": null, "RPBE": null, "ωB97M-V": null}}]}]}, "states": {"about": "All of these are r²SCAN+rVV10's, unless a key names another method. An atom's number is its place in the cell, and a bonded neighbour is any atom within about 1.3 times the sum of the covalent radii, which at a saddle can be a mere contact. Energies count from the surface before the step, with any arriving gas far away. An imaginary wavenumber is from DFT's curvature along a direction that the optimiser's model gave, so its size is a lower limit. Stiff vibrations are the harmonic ones above 1300 cm⁻¹, of the atoms around the reacting bonds alone. A slab's gap and edges are those of the whole thin slab at its k-points, surface states and underside included, so they aren't the material's own. Where a molecule has no bound empty level, its LUMO is a state of its box. The dipole is the whole cell's, and is positive where its positive end is on top.", "in_order": [{"state": "the surface before the step", "is": "a minimum", "energy_eV": 0.0, "lengths_Å": {"H96–C103": 4.73, "O79–H96": 0.98, "Al102–C103": 1.96, "H95–O79": 3.29, "O94–H95": 0.96}, "stiff_vibrations_per_cm": [1449, 1456, 3004, 3071, 3076, 3522, 3856, 3861], "bonded_neighbours_Å": {"O79": "H96 0.98, Ta62 2.06, Ta77 2.18", "O94": "H95 0.96, Al102 1.97, Ta77 2.05", "H95": "O94 0.96", "H96": "O79 0.98", "Al102": "O84 1.90, O100 1.93, O94 1.97, C103 1.96, Cl107 2.21", "C103": "H106 1.09, H104 1.09, H105 1.10, Al102 1.96"}, "bader_charges_e": {"O79": -1.27, "O94": -1.34, "H95": 0.61, "H96": 0.63, "Al102": 2.51, "C103": -0.69}, "gap_eV": {"r²SCAN+rVV10": 2.94, "HSE06-D3(BJ)": 3.91}, "band_edges_from_the_vacuum_eV": {"r²SCAN+rVV10": {"highest_filled": -6.59, "lowest_empty": -3.65}, "HSE06-D3(BJ)": {"highest_filled": -7.24, "lowest_empty": -3.32}}, "dipole_e_Å": -0.17}, {"state": "the path's start", "is": "a minimum", "energy_eV": 0.11, "lengths_Å": {"H96–C103": 2.63, "O79–H96": 0.97, "Al102–C103": 1.97, "H95–O79": 3.46, "O94–H95": 0.96}}, {"state": "the saddle", "is": "a saddle", "energy_eV": 0.74, "lengths_Å": {"H96–C103": 1.43, "O79–H96": 1.24, "Al102–C103": 2.09, "H95–O79": 3.34, "O94–H95": 0.96}, "angles_deg": {"O79–H96–C103": 172, "Al102–C103–H96": 77}, "imaginary_wavenumber_per_cm": 1128, "stiff_vibrations_per_cm": [1398, 1454, 1544, 2956, 3059, 3134, 3847, 3858], "bonded_neighbours_Å": {"O79": "H96 1.24, Ta62 1.98, Ta77 2.10", "O94": "H95 0.96, Al102 1.85, Ta77 2.10", "H95": "O94 0.96", "H96": "O79 1.24", "Al102": "O94 1.85, O100 1.86, O84 1.89, C103 2.09, Cl107 2.17", "C103": "H104 1.09, H105 1.09, H106 1.10, Al102 2.09"}, "bader_charges_e": {"O79": -1.23, "O94": -1.38, "H95": 0.62, "H96": 0.49, "Al102": 2.55, "C103": -0.69}, "gap_eV": {"r²SCAN+rVV10": 3.68, "HSE06-D3(BJ)": 4.64}, "dipole_e_Å": -0.25}, {"state": "the path's end", "is": "a minimum", "energy_eV": -0.45, "lengths_Å": {"H96–C103": 1.09, "O79–H96": 4.08, "Al102–C103": 5.03, "H95–O79": 3.31, "O94–H95": 0.96}, "bonded_neighbours_Å": {"O79": "Ta62 1.90, Ta77 1.99", "O94": "H95 0.96, Al102 1.79, Ta77 2.23", "H95": "O94 0.96", "H96": "C103 1.09", "Al102": "O84 1.76, O94 1.79, O100 1.79, Cl107 2.10", "C103": "H105 1.09, H96 1.09, H104 1.09, H106 1.09"}, "bader_charges_e": {"O79": -1.17, "O94": -1.41, "H95": 0.62, "H96": 0.02, "Al102": 2.55, "C103": -0.03}, "gap_eV": {"r²SCAN+rVV10": 3.75, "HSE06-D3(BJ)": 4.85}, "dipole_e_Å": 0.24}, {"state": "the surface after the step", "is": "a minimum", "lengths_Å": {"H95–O79": 3.25, "O94–H95": 0.96}, "stiff_vibrations_per_cm": [3855, 3864], "bonded_neighbours_Å": {"O79": "Ta62 1.90, Ta77 1.99", "O94": "H95 0.96, Al102 1.79, Ta77 2.24", "H95": "O94 0.96", "Al102": "O84 1.76, O94 1.79, O100 1.79, Cl107 2.10"}, "bader_charges_e": {"O79": -1.17, "O94": -1.4, "H95": 0.62, "Al102": 2.55}, "gap_eV": {"r²SCAN+rVV10": 3.74, "HSE06-D3(BJ)": 4.84}, "band_edges_from_the_vacuum_eV": {"r²SCAN+rVV10": {"highest_filled": -6.83, "lowest_empty": -3.09}, "HSE06-D3(BJ)": {"highest_filled": -7.59, "lowest_empty": -2.75}}, "dipole_e_Å": 0.24}, {"state": "the leaving gas", "is": "a molecule of CH₄", "lengths_Å": {"H96–C103": 1.09}, "bonded_neighbours_Å": {"H96": "C103 1.09", "C103": "H105 1.09, H104 1.09, H96 1.09, H106 1.09"}, "bader_charges_e": {"H96": -0.01, "C103": 0.02}, "homo_lumo_gap_eV": {"r²SCAN+rVV10": 9.74, "HSE06-D3(BJ)": 10.18}}]}, "structures": {"about": "Positions in Å of the reacting groups and the atoms that hold them, with the vacuum along +z. The slab is periodic in its plane, so two bonded atoms may be printed a cell apart. The minima and saddles are r²SCAN+rVV10's.", "the path's start": "Ta62 8.26 10.14 14.17; Ta77 6.10 11.71 15.92; O79 8.05 10.73 16.14; O84 5.44 9.83 16.04; O94 5.88 11.23 17.90; H95 5.95 11.78 18.68; H96 8.19 10.08 16.84; O100 3.93 8.37 17.13; Al102 5.31 9.39 17.94; C103 6.89 8.25 18.23; H104 7.61 8.68 18.94; H105 7.43 8.02 17.30; H106 6.57 7.29 18.66; Cl107 4.19 9.70 19.80", "the saddle": "Ta62 8.25 10.15 14.22; Ta77 6.15 11.75 15.80; O79 7.88 10.60 16.12; O84 5.44 9.87 15.95; O94 5.75 11.29 17.82; H95 5.99 11.78 18.61; H96 7.58 9.70 16.91; O100 4.10 8.41 17.19; Al102 5.52 9.46 17.79; C103 7.42 8.58 17.77; H104 7.85 8.74 18.76; H105 8.19 8.22 17.09; H106 6.77 7.68 17.84; Cl107 5.08 9.21 19.90", "the path's end": "Ta62 8.25 10.17 14.26; Ta77 6.22 11.72 15.76; O79 7.98 10.82 16.03; O84 5.59 9.74 15.87; O94 5.67 11.14 17.85; H95 6.06 11.57 18.62; H96 10.33 8.18 18.07; O100 3.95 8.55 17.24; Al102 5.49 9.39 17.59; C103 9.98 7.15 18.05; H104 9.72 6.84 19.06; H105 10.76 6.52 17.64; H106 9.09 7.13 17.41; Cl107 6.65 8.27 18.93"}, "run_times": ["search for the lowest product with the learned potential PET-MAD and D3(BJ), 2 runs (107 to 112 atoms): 453 to 574 s each on 16 vCPUs (AMD EPYC).", "first guesses at the step's saddles with the learned potential PET-MAD and D3(BJ), 2 runs (107 to 112 atoms): 470 to 873 s each on 16 vCPUs (AMD EPYC).", "relaxations with a learned potential, and not DFT, 2 runs (102 to 107 atoms): 13 to 57 s each on one shared H100.", "checks of the proposed structures with the learned potential PET-MAD and D3(BJ), 3 runs (107 to 112 atoms): 71 to 147 s each on 8 vCPUs (AMD EPYC).", "r²SCAN+rVV10 relaxation in our DFT code, with the learned potential PET-MAD choosing the steps, 11 runs (102 to 107 atoms): 40 to 309 s each on 16 vCPUs (AMD EPYC, Intel Xeon).", "r²SCAN+rVV10 single point in our DFT code, with a search for lower electronic states, 16 runs (102 to 107 atoms): 101 to 331 s each on 16 vCPUs (AMD EPYC, AMD EPYC 9755, Intel Xeon, Intel Xeon 6975P-C).", "r²SCAN+rVV10 relaxation of a molecule in our DFT code, with the learned potential PET-MAD choosing the steps, 3 runs (5 to 10 atoms): 16 to 24 s each on 8 vCPUs (AMD EPYC).", "r²SCAN+rVV10 single point of a molecule in our DFT code, with a search for lower electronic states, 3 runs (5 to 10 atoms): 15 to 26 s each on 8 vCPUs (AMD EPYC).", "search for the step's paths with the learned potential PET-MAD and D3(BJ) (107 atoms): 3,619 s on 16 vCPUs (Intel Xeon).", "searches for saddles and their ends with a learned potential, and not DFT, 3 runs (107 atoms): 28 to 184 s each on one shared H100.", "turning groups about their bonds, with no energies: 3 s on 4 vCPUs (AMD EPYC).", "r²SCAN+rVV10 search for saddles and their ends in our DFT code, with the learned potential PET-MAD choosing the steps (107 atoms): 1,582 s on 16 vCPUs (Intel Xeon).", "rev-vdW-DF2 single point in our DFT code, with a search for lower electronic states, 2 runs (102 to 107 atoms): 78 to 191 s each on 16 vCPUs (Intel Xeon).", "RPBE single point in our DFT code, with a search for lower electronic states, 2 runs (102 to 107 atoms): 57 to 154 s each on 16 vCPUs (Intel Xeon).", "HSE06-D3(BJ) single point in our DFT code, with a search for lower electronic states, 2 runs (102 to 107 atoms): 20 to 25 s each on one H100.", "ωB97M-V single point in our DFT code, with a search for lower electronic states, 2 runs (102 to 107 atoms): 47 to 49 s each on one H100.", "rev-vdW-DF2 single point of a molecule in our DFT code, with a search for lower electronic states (5 atoms): 13 s on 8 vCPUs (AMD EPYC).", "RPBE single point of a molecule in our DFT code, with a search for lower electronic states (5 atoms): 7 s on 8 vCPUs (AMD EPYC).", "HSE06-D3(BJ) single point of a molecule in our DFT code, with a search for lower electronic states (5 atoms): 13 s on 8 vCPUs (AMD EPYC).", "ωB97M-V single point of a molecule in our DFT code, with a search for lower electronic states (5 atoms): 31 s on 8 vCPUs (AMD EPYC).", "rev-vdW-DF2 single points on 3 structures in our DFT code, with a search for lower electronic states (107 atoms): 355 s on 16 vCPUs (Intel Xeon).", "RPBE single points on 3 structures in our DFT code, with a search for lower electronic states (107 atoms): 167 s on 16 vCPUs (Intel Xeon).", "HSE06-D3(BJ) single points on 3 structures in our DFT code, with a search for lower electronic states (107 atoms): 57 s on one H100.", "ωB97M-V single points on 3 structures in our DFT code, with a search for lower electronic states (107 atoms): 154 s on one H100.", "r²SCAN+rVV10 force constants by finite differences in our DFT code, 4 runs (102 to 107 atoms): 1,005 to 2,199 s each on 16 vCPUs (AMD EPYC, Intel Xeon).", "r²SCAN+rVV10 force constants by finite differences in our DFT code (5 atoms): 55 s on 8 vCPUs (AMD EPYC)."]}